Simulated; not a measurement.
{"formula": "AgCuInGaTe4", "space_group": "I-4", "property": "surface energy and band edges", "of": {"face": "(0 0 1)", "terminations": ["half a plane of Te, with CuIn at 1.52 Å beneath it as cut", "half a plane of Te, with AgGa at 1.54 Å beneath it as cut"]}, "method": {"name": "r²SCAN+rVV10 on a slab, with HSE06 for the band edges that are marked so", "program": "dft", "known_error": "In our tests on ten faces, ionisation energies were on average 0.4 eV off in HSE06 and 0.8 in r²SCAN, and up to 1.1 and 1.7 too low (MgO), and seven faces' affinities 0.3 and 0.4 eV off on average, and up to 0.9 and 1.2; the surface energy is untested."}, "notes": ["The cut leaves half of one plane on each side, and a face that ends in a whole plane can have very different values.", "The cut breaks 2.6 Ag–Te (2.76 Å), 2.6 Cu–Te (2.57 Å), 2.6 Ga–Te (2.63 Å) and 2.6 In–Te (2.81 Å) bonds per nm², for the two new faces together.", "The slab's two sides differ, so its energy and stress are their means, and any pair of numbers is in the order of the terminations.", "The slab is bare and stoichiometric. A learned potential (PET-OMat) chose its cut and starting positions, from which r²SCAN+rVV10 relaxed it, with its middle held. A reconstruction may have been missed.", "The remaining notes are on the crystal's structure and ground state.", "r²SCAN+rVV10 puts Cu's and Ag's filled d levels too high, so such a compound's gap is typically 0.6 to 1.1 eV too narrow, and can close.", "With spin–orbit coupling a gap in r²SCAN+rVV10 is usually too narrow, so it needn't be nearer the real one than the gap without."], "caution": "Some of these results are doubtful; see the notes after them.", "structure": {"cell": {"a": 6.256, "c": 12.25}, "sites": [["Ag", "2a", 0, 0, 0], ["Cu", "2c", 0, 0.5, 0.25], ["In", "2d", 0, 0.5, 0.75], ["Ga", "2b", 0, 0, 0.5], ["Te", "8g", 0.2241, 0.2581, 0.3744]], "relaxed_in": "r²SCAN+rVV10", "starting_structure": "a calculated one from the Materials Project", "slab": {"atoms": 64, "thickness_A": 24.5, "surface_cell": {"a": 6.26, "b": 12.51, "gamma": 90.0}}}, "values": {"mean_surface_energy_J_per_m2": 0.63, "ionisation_energy_eV": [4.54, 4.63], "electron_affinity_eV": [3.96, 4.05], "ionisation_energy_hse06_eV": [4.77, 4.85], "electron_affinity_hse06_eV": [3.66, 3.75], "mean_tensile_surface_stress_averaged_over_directions_N_per_m": 0.7, "outer_atoms_move_out_from_slab_middle_A": [{"Te": -0.1}, {"Te": {"least": -0.12, "greatest": 0.04}}]}, "ground_state": {"method": "r²SCAN+rVV10", "program": "dft", "energy_above_hull_meV_per_atom": 5, "magnetic_order": "none"}, "notes_on_the_results": {"notes": ["Relaxing forms new Ag–Ga bonds of 2.70 Å.", "It moves In atoms by up to 2.0 Å, so the values are of a face that has rearranged, and may no longer end as it was cut.", "The values leave out spin–orbit coupling, which takes the crystal's gap from 0.58 to 0.40 eV, and can move both band edges.", "Another cut of this face gives 0.62 J/m², as the mean of its two sides.", "Another cut of this face, which the learned potential puts about as low or lower, wasn't calculated to the end or failed a check."]}, "run_times": {"this_property": ["The learned potential PET-OMat, first guess at the structure, which DFT may not use (8 atoms): 8 s on 4 vCPUs (Intel Xeon).", "The learned potential PET-OMat, screening and relaxations of candidate slabs, 3 runs (at most 128 atoms): from 56 s (1 face) to 5.3 min (14 faces) on 16 vCPUs (AMD EPYC), summing to 8.0 min.", "r²SCAN+rVV10 single point, 26 runs: from 23 s (24 atoms, 9 k-points, cell with vacuum) to 11 min (64 atoms, 45 k-points, cell with vacuum) on 16 vCPUs, summing to 47 min.", "r²SCAN+rVV10 single point, 4 runs: from 17 s (8 atoms, 140 k-points) to 3.4 min (24 atoms, 20 k-points, cell with vacuum) on 4 vCPUs, summing to 5.9 min.", "r²SCAN+rVV10 relaxation in a fixed cell, 2 runs (24 atoms, cell with vacuum, 5 steps): 1.7 min (12 k-points) and 2.0 min (9 k-points) on 4 vCPUs.", "r²SCAN+rVV10 relaxation in a fixed cell, 8 runs (cell with vacuum): from 49 s (32 atoms, 12 k-points, 6 steps) to 5.0 min (48 atoms, 8 k-points, 16 steps) on 16 vCPUs (AMD EPYC), summing to 19 min.", "r²SCAN+rVV10 single point with band energies, 5 runs (cell with vacuum): from 72 s (32 atoms, 20 k-points, bands at 20 k-points) to 5.1 min (64 atoms, 15 k-points, bands at 17 k-points) on 16 vCPUs (AMD EPYC), summing to 14 min.", "r²SCAN+rVV10 single point with band energies (8 atoms, 75 k-points, bands at 1 k-point): 12 s on 4 vCPUs (AMD EPYC).", "HSE06 single point with band energies (8 atoms, 75 k-points, bands at 1 k-point): 34 s on 16 vCPUs (Intel Xeon).", "HSE06 single point, 3 runs (24 atoms, 9 k-points, cell with vacuum): 13 to 26 min each on 16 vCPUs, summing to 54 min.", "HSE06 single point, 2 runs (48 atoms, 6 k-points, cell with vacuum): 38 to 40 min each on 32 vCPUs (AMD EPYC).", "Together these used 80 vCPU-hours.", "These runs were for 6 cuts of its faces together."]}}